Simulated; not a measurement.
{"formula": "Sr2Ag4SnSb3", "space_group": "P-4m2", "property": "Mössbauer parameters", "of": {"nucleus": "119Sn"}, "method": {"name": "r²SCAN+rVV10", "program": "dft", "known_error": "In our tests its isomer shifts missed 27 measured ones by 0.12 mm/s on average, and its splittings were typically a quarter off, and too large for tin(II)."}, "notes": ["The parameters are for atoms at rest. Velocities are for the γ ray of 23.87 keV. The splitting has the sign of eQVzz, for the excited level's tabulated quadrupole moment Q of −132 mb (Stone, IAEA, INDC(NDS)-0833, 2021).", "The isomer shift is against CaSnO₃ or SnO₂, from the density at the nucleus by a straight line that is fitted to the measured shifts of 27 sites. How well it ranks similar crystals hasn't been tested.", "Spin–orbit coupling is left out, which can move the gradients at and beside Sn and Sb. In our tests it moved some heavy elements' by next to nothing, and Bi's in Bi₂Se₃ by over half."], "values": {"sites": {"Sn": {"isomer_shift_mm_per_s": 2.49, "quadrupole_splitting_mm_per_s": 1.93, "Vzz_1e21_V_per_m2": -23.3, "asymmetry": 0, "Vzz_axis": "along c"}}}, "structure": {"cell": {"a": 4.613, "c": 11.99}, "sites": [["Sr", "2g", 0, 0.5, 0.2373], ["Ag", "1a", 0, 0, 0], ["Ag", "1b", 0.5, 0.5, 0], ["Ag", "2g", 0, 0.5, 0.6402], ["Sn", "1c", 0.5, 0.5, 0.5], ["Sb", "1d", 0, 0, 0.5], ["Sb", "2g", 0, 0.5, 0.8637]], "relaxed_in": "r²SCAN+rVV10", "starting_structure": "a calculated one from the Alexandria database"}, "ground_state": {"method": "r²SCAN+rVV10", "program": "dft", "energy_above_hull_meV_per_atom": 35, "magnetic_order": "none"}, "notes_on_the_results": {"notes": ["By Löwdin's projections, Sn's valence shell holds 1.63 s and 2.81 p electrons, of which the p orbital along the axis of Vzz holds 1.21 electrons, and the two across it 0.80 each on average. These counts move charge from anions to cations, so they compare only between sites with like neighbours, and to about 0.03 electron. In our tests such counts followed large changes of a gradient, but not always those of about 10%. In a few test crystals an s electron was worth about +3.6 mm/s of shift, and a p electron −0.4."]}, "run_times": {"this_property": ["r²SCAN+rVV10 single point with electric field gradients, 2 runs (10 atoms): 19 s (726 k-points) and 36 s (1,568 k-points) on 16 vCPUs (AMD EPYC).", "r²SCAN+rVV10 single point (10 atoms, 384 k-points): 61 s on 4 vCPUs (AMD EPYC).", "Together these used 19 vCPU-minutes."]}}